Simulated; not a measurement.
{"material": "amorphous SiO₂/largely crystalline HfO₂ with an oxide layer of 75% Ga and 25% Y", "family": "dipole layers between amorphous silica and largely crystalline hafnia", "design": {"dopant": "Ga", "codopant": "Y", "share": 25}, "added_cations_1e14_per_cm2": {"Ga": 5.44, "Y": 1.81}, "method": "Learned potentials made this structure. NEP89 quenched the two films, and PET-MAD relaxed them, and then, with every mass set to 25 u, melted the middle of the stack at 5000 K, held it at 3200 K for 4.5 ps, cooled it to 1400 K in 9 ps and then to 100 K, and relaxed it. r²SCAN at 500 eV (PAW, Γ point, dipole correction) then relaxed it for up to 12 steps, towards 0.12 eV/Å. Atoms tagged 0 stayed where the potentials put them, and those tagged 2 moved as one body. The undoped stacks' and crystalline oxides' values were calculated beforehand in the DFT code, with the same PAW files. A threshold shift is the vacuum step of a blank, which is the same stack with a layer of HfO₂, less this stack's.", "check_against_measurements": "This method missed its check: for six elements, differences between mean shifts were 0.32 V off, where 0.25 was allowed and predicting no change gives 0.44. That supports a large change's direction, and not its size. The other quantities are unchecked. No measured shift was compared for Ga. Measured with Y alone, in other stacks: −0.14 V for 0.1 nm of its oxide, and −0.22 V for 0.7 nm (Zheng et al., IEEE Transactions on Electron Devices, 2022).", "limits": "There is no silicon channel, gate metal or fixed charge, and the layer was put at the interface by hand. The potentials have no explicit long-range electrostatics. PET-MAD's energies favour large dipoles more than r²SCAN's do, so it probably exaggerates differences between layers. The slab's free faces can set its gap. The melt's height is fixed by an assumed volume for each oxide, which the added thickness mostly repeats.", "note": "This is one small glass. Its step scatters from glass to glass by 0.6 to 1.2 V, depending on the layer, so only the mean of many is a prediction. A state's shares are as the DFT code divides it among the atoms, and another division would give other shares.", "zero_of_the_shifts": "The blank only adds HfO₂ to HfO₂, which should shift nothing, yet its vacuum step lies 0.26 ± 0.05 V from that of the stack with no layer, for an unknown cause. So the zero of these shifts is unsure by about that much, and those from the blank were mostly more negative than the measured ones. This layer's mean shift is negative from the blank and positive from the stack with no layer, so the calculation doesn't show which way it moves a threshold.", "threshold_shift_of_all_cells_V": {"mean": -0.03, "standard_error": 0.063, "cells": 128, "mean_from_the_stack_with_no_layer": 0.234}, "r2SCAN": {"vacuum_step_hafnia_less_silica_eV": -2.35, "slab_gap_eV": 3.632, "highest_filled_state_shares": {"O": 0.96, "Si": 0.02, "Hf": 0.0, "Y": 0.0, "Ga": 0.02}, "lowest_empty_state_shares": {"O": 0.41, "Si": 0.0, "Hf": 0.58, "Y": 0.0, "Ga": 0.01}, "threshold_shift_V": 1.434, "largest_force_left_eV_per_angstrom": 0.098, "dopants": {"Ga": {"effective_coordination_number": 3.88, "oxygen_bond_angstrom": 1.858, "share_of_its_oxygens_on_Si": 0.29, "share_of_its_oxygens_on_Hf": 0.53}, "Y": {"effective_coordination_number": 4.8, "oxygen_bond_angstrom": 2.222, "share_of_its_oxygens_on_Si": 0.36, "share_of_its_oxygens_on_Hf": 0.73}}, "Si_O_Si_bridges": 44, "oxygens_on_one_Si": 8, "O_O_bonds": 0}, "structure_from_the_learned_potentials": {"cell_angstrom": [10.5, 10.5, 29.0], "elements": "O O O O O O O O O O Si O O Si O Si O Si Si Si O O Si O Si Si O O O O O O O O O Si Si Si Si O O O O Si Si Si Si O O O O O O Si O Si Si Si O Si Si O O O Si O O O O O O O O O Hf O O Hf O O O O Hf Hf O Hf Hf O O O O O O O Hf Hf Hf O O O Hf O O O O Hf O O O O O Hf Hf O O O O Hf O O O Hf Hf O O Hf Hf O O O Hf O Hf O O Hf Hf O Hf O Hf O O O Y O O Ga O O O Ga O Ga O O Ga Y O O Ga O Ga O", "tags": "11111101011001100110110011000111111010000000110010101101010001010100000021221212222211112112111112211221111222121222221121212211222221111121221111111111111111111111", "positions_angstrom": [[2.985, 5.588, 13.487], [4.993, 7.036, 13.044], [9.23, 9.81, 10.702], [0.862, 0.797, 10.243], [9.954, 3.551, 10.266], [0.366, 2.408, 14.115], [4.453, 9.65, 6.834], [0.19, 0.284, 12.697], [8.537, 1.467, 6.385], [9.47, 6.128, 11.14], [4.315, 5.672, 12.486], [7.376, 3.233, 5.072], [0.946, 4.693, 7.074], [5.881, 3.195, 13.708], [6.048, 0.241, 10.734], [6.876, 3.673, 8.996], [5.668, 2.308, 6.597], [6.481, 0.364, 12.306], [0.733, 2.469, 10.306], [7.638, 4.477, 6.113], [7.59, 4.644, 10.064], [6.99, 2.119, 9.403], [7.037, 1.801, 5.858], [3.736, 7.984, 8.893], [1.168, 1.557, 13.017], [10.283, 10.264, 9.598], [4.227, 7.091, 6.486], [0.634, 2.072, 6.666], [2.06, 8.692, 6.968], [9.717, 8.36, 12.778], [7.228, 3.604, 14.498], [4.159, 5.941, 10.821], [8.032, 0.108, 12.764], [1.38, 2.618, 11.769], [1.157, 6.915, 15.039], [10.15, 5.696, 7.098], [8.931, 6.96, 12.425], [1.544, 3.213, 7.404], [5.978, 0.838, 9.245], [6.539, 0.26, 5.481], [0.088, 8.867, 8.8], [5.784, 6.479, 8.463], [7.687, 3.846, 7.611], [4.573, 2.698, 7.723], [5.938, 8.057, 12.236], [4.8, 7.026, 9.708], [0.469, 8.68, 7.218], [9.09, 5.178, 5.973], [5.589, 8.061, 10.653], [5.279, 3.87, 8.638], [5.761, 9.521, 12.911], [10.352, 9.984, 6.442], [5.253, 4.366, 12.705], [9.423, 9.906, 12.311], [9.738, 0.863, 8.572], [2.322, 5.738, 14.988], [5.798, 6.813, 6.856], [9.196, 4.99, 10.018], [4.536, 1.378, 8.679], [9.944, 0.983, 6.972], [3.575, 8.362, 7.304], [7.423, 7.459, 12.266], [6.461, 5.6, 6.027], [2.619, 1.044, 13.51], [6.073, 9.755, 6.697], [4.626, 7.732, 18.128], [9.519, 5.755, 8.591], [6.605, 8.215, 6.545], [3.15, 3.108, 7.063], [6.627, 10.364, 8.113], [1.504, 2.949, 8.991], [10.481, 7.232, 6.701], [4.685, 1.37, 22.11], [4.682, 5.113, 18.231], [1.183, 8.092, 23.5], [1.18, 9.345, 21.917], [6.494, 10.441, 20.109], [6.431, 5.507, 22.399], [1.317, 5.196, 18.345], [1.185, 6.62, 22.112], [6.431, 4.132, 23.87], [8.179, 9.347, 21.917], [9.932, 5.509, 22.4], [4.684, 2.84, 23.501], [9.854, 5.204, 20.102], [1.184, 3.827, 19.83], [9.968, 1.27, 18.443], [10.107, 7.877, 19.976], [8.182, 6.623, 22.11], [7.959, 2.192, 18.116], [2.992, 2.688, 20.058], [1.186, 4.094, 21.92], [8.302, 7.436, 18.361], [4.486, 10.347, 18.29], [2.981, 6.436, 18.414], [1.187, 9.129, 19.806], [2.865, 1.226, 18.583], [2.934, 1.692, 23.927], [2.932, 4.133, 23.878], [2.672, 1.704, 16.393], [8.009, 3.73, 19.775], [9.928, 1.694, 23.927], [2.934, 6.944, 23.928], [6.401, 5.239, 20.262], [9.515, 8.264, 15.93], [6.418, 6.508, 18.435], [9.984, 2.203, 16.618], [6.432, 9.384, 23.875], [8.183, 1.375, 22.101], [4.682, 6.622, 22.108], [2.921, 10.46, 20.286], [9.93, 0.258, 22.4], [4.7, 3.825, 19.852], [6.431, 6.941, 23.927], [9.932, 6.943, 23.926], [4.688, 9.346, 21.915], [4.68, 4.095, 21.919], [2.932, 0.258, 22.4], [2.863, 7.914, 19.888], [9.814, 2.708, 19.894], [1.181, 1.37, 22.117], [4.631, 9.029, 19.82], [4.684, 8.091, 23.499], [9.93, 10.457, 20.3], [2.933, 9.384, 23.869], [8.182, 2.842, 23.496], [6.283, 1.071, 18.446], [6.347, 2.621, 20.048], [8.182, 4.099, 21.914], [6.437, 1.69, 23.924], [8.182, 8.092, 23.501], [9.931, 4.135, 23.871], [6.435, 0.255, 22.399], [2.999, 5.252, 20.223], [8.727, 10.02, 18.159], [10.067, 6.36, 18.443], [8.342, 8.959, 19.859], [3.8, 9.268, 15.556], [1.182, 2.843, 23.504], [4.687, 2.402, 18.137], [2.933, 5.505, 22.404], [9.927, 9.385, 23.872], [1.192, 7.722, 17.85], [6.424, 7.947, 19.909], [8.4, 3.652, 16.239], [1.186, 10.468, 18.325], [1.852, 4.242, 15.499], [1.064, 2.518, 15.746], [6.048, 1.81, 12.845], [9.072, 5.969, 13.689], [3.327, 6.056, 16.245], [7.998, 8.886, 16.791], [4.79, 2.939, 14.856], [0.922, 8.549, 16.165], [6.584, 10.222, 16.809], [1.122, 10.129, 15.493], [2.814, 0.197, 15.092], [3.873, 3.714, 16.445], [7.66, 4.824, 18.093], [6.579, 7.633, 16.553], [5.181, 8.928, 16.581], [9.663, 5.476, 16.595], [9.782, 6.586, 15.163], [1.242, 2.46, 18.375]]}, "structure_after_r2SCAN": {"cell_angstrom": [10.5, 10.5, 29.0], "elements": "O O O O O O O O O O Si O O Si O Si O Si Si Si O O Si O Si Si O O O O O O O O O Si Si Si Si O O O O Si Si Si Si O O O O O O Si O Si Si Si O Si Si O O O Si O O O O O O O O O Hf O O Hf O O O O Hf Hf O Hf Hf O O O O O O O Hf Hf Hf O O O Hf O O O O Hf O O O O O Hf Hf O O O O Hf O O O Hf Hf O O Hf Hf O O O Hf O Hf O O Hf Hf O Hf O Hf O O O Y O O Ga O O O Ga O Ga O O Ga Y O O Ga O Ga O", "tags": "11111101011001100110110011000111111010000000110010101101010001010100000021221212222211112112111112211221111222121222221121212211222221111121221111111111111111111111", "positions_angstrom": [[2.981, 5.614, 13.444], [5.048, 6.982, 13.033], [9.232, 9.817, 10.696], [0.867, 0.792, 10.24], [9.93, 3.534, 10.246], [0.336, 2.451, 14.067], [4.453, 9.65, 6.834], [0.183, 0.305, 12.692], [8.537, 1.467, 6.385], [9.496, 6.115, 11.132], [4.316, 5.658, 12.444], [7.376, 3.233, 5.072], [0.946, 4.693, 7.074], [5.894, 3.184, 13.658], [6.053, 0.221, 10.727], [6.876, 3.673, 8.996], [5.668, 2.308, 6.597], [6.477, 0.338, 12.294], [0.715, 2.465, 10.286], [7.638, 4.477, 6.113], [7.585, 4.649, 10.065], [6.987, 2.12, 9.412], [7.037, 1.801, 5.858], [3.736, 7.984, 8.893], [1.15, 1.594, 12.98], [10.288, 10.264, 9.591], [4.227, 7.091, 6.486], [0.634, 2.072, 6.666], [2.06, 8.692, 6.968], [9.74, 8.364, 12.767], [7.285, 3.617, 14.349], [4.148, 5.942, 10.8], [8.031, 0.101, 12.758], [1.374, 2.644, 11.739], [1.14, 6.962, 14.981], [10.15, 5.696, 7.098], [8.952, 6.965, 12.396], [1.544, 3.213, 7.404], [5.978, 0.838, 9.245], [6.539, 0.26, 5.481], [0.088, 8.867, 8.8], [5.784, 6.479, 8.463], [7.687, 3.846, 7.611], [4.573, 2.698, 7.723], [5.955, 8.032, 12.216], [4.797, 7.024, 9.691], [0.469, 8.68, 7.218], [9.09, 5.178, 5.973], [5.586, 8.048, 10.646], [5.279, 3.87, 8.638], [5.768, 9.489, 12.906], [10.352, 9.984, 6.442], [5.211, 4.321, 12.662], [9.429, 9.912, 12.3], [9.738, 0.863, 8.572], [2.302, 5.782, 14.928], [5.798, 6.813, 6.856], [9.193, 4.984, 10.007], [4.536, 1.378, 8.679], [9.944, 0.983, 6.972], [3.575, 8.362, 7.304], [7.451, 7.473, 12.225], [6.461, 5.6, 6.027], [2.612, 1.111, 13.481], [6.073, 9.755, 6.697], [4.61, 7.788, 18.053], [9.519, 5.755, 8.591], [6.605, 8.215, 6.545], [3.15, 3.108, 7.063], [6.627, 10.364, 8.113], [1.504, 2.949, 8.991], [10.481, 7.232, 6.701], [4.66, 1.414, 22.037], [4.648, 5.166, 18.162], [1.158, 8.135, 23.426], [1.155, 9.389, 21.843], [6.476, 10.491, 20.046], [6.406, 5.55, 22.326], [1.307, 5.246, 18.289], [1.16, 6.663, 22.038], [6.406, 4.176, 23.796], [8.154, 9.391, 21.843], [9.907, 5.552, 22.326], [4.659, 2.883, 23.428], [9.813, 5.254, 20.01], [1.15, 3.876, 19.759], [9.933, 1.319, 18.382], [10.097, 7.93, 19.907], [8.157, 6.666, 22.036], [7.942, 2.212, 18.062], [2.966, 2.744, 19.992], [1.16, 4.138, 21.846], [8.273, 7.438, 18.329], [4.463, 10.409, 18.243], [2.962, 6.494, 18.345], [1.169, 9.184, 19.734], [2.838, 1.282, 18.518], [2.909, 1.736, 23.854], [2.907, 4.177, 23.804], [2.652, 1.758, 16.348], [7.976, 3.78, 19.683], [9.902, 1.737, 23.853], [2.909, 6.987, 23.854], [6.387, 5.292, 20.189], [9.519, 8.294, 15.926], [6.391, 6.546, 18.361], [9.966, 2.264, 16.572], [6.407, 9.427, 23.802], [8.158, 1.419, 22.028], [4.657, 6.666, 22.035], [2.888, 10.515, 20.221], [9.905, 0.301, 22.327], [4.671, 3.877, 19.779], [6.406, 6.985, 23.853], [9.907, 6.987, 23.852], [4.663, 9.39, 21.841], [4.654, 4.138, 21.845], [2.907, 0.301, 22.326], [2.846, 7.97, 19.819], [9.782, 2.759, 19.829], [1.156, 1.414, 22.043], [4.61, 9.079, 19.749], [4.659, 8.135, 23.426], [9.904, 10.507, 20.233], [2.908, 9.428, 23.795], [8.157, 2.885, 23.422], [6.245, 1.135, 18.398], [6.322, 2.669, 19.986], [8.157, 4.143, 21.84], [6.412, 1.734, 23.851], [8.156, 8.136, 23.427], [9.906, 4.179, 23.798], [6.41, 0.298, 22.326], [2.988, 5.307, 20.16], [8.724, 10.032, 18.096], [10.076, 6.434, 18.368], [8.318, 8.986, 19.791], [3.74, 9.309, 15.553], [1.157, 2.887, 23.43], [4.66, 2.464, 18.083], [2.908, 5.549, 22.331], [9.902, 9.428, 23.798], [1.189, 7.778, 17.788], [6.391, 7.995, 19.838], [8.381, 3.692, 16.129], [1.161, 10.516, 18.252], [1.825, 4.29, 15.438], [1.043, 2.562, 15.688], [6.013, 1.767, 12.85], [9.062, 5.98, 13.671], [3.296, 6.106, 16.191], [7.977, 8.941, 16.724], [4.882, 2.968, 14.894], [0.929, 8.607, 16.098], [6.559, 10.271, 16.761], [1.094, 10.193, 15.43], [2.793, 0.249, 15.047], [3.845, 3.774, 16.39], [7.541, 4.817, 17.975], [6.577, 7.683, 16.479], [5.174, 8.972, 16.505], [9.626, 5.525, 16.561], [9.772, 6.635, 15.125], [1.211, 2.507, 18.325]]}, "run_times": ["melt and quench of 2 cells with the learned potential PET-MAD, 64 runs (164 atoms): 2,656 to 9,174 s each on 4 vCPUs (AMD EPYC, Intel Xeon).", "r²SCAN relaxation, 128 runs (164 atoms): 116 to 869 s each on 16 vCPUs (AMD EPYC, Intel Xeon).", "HSE06 single point, 4 runs (164 atoms): 796 to 1,583 s each on 16 vCPUs (Intel Xeon)."]}